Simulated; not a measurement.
{"formula": "Cu3Ag", "space_group": "R-3m", "property": "Bader charges", "method": {"name": "r²SCAN, with Bader's analysis of the density", "program": "our DFT code", "known_error": "In our tests on over 100 crystals, our DFT code's and VASP's mean charges of an element differed by 0.01 e in the median, and by about 0.3 e at most, in perchlorates, where our DFT code's match a calculation with all the electrons."}, "notes": ["Sites are numbered by element in the order of the structure's list, and are given only where an element's atoms differ by 0.05 e or more.", "A Bader charge is not an oxidation state: in a salt it's usually smaller, and in an alloy it also counts how the atoms share the space.", "Our own script averages the atoms' charges, and gives any maximum of the density on a bond between two like atoms of a non-metal or metalloid to those atoms.", "Electrons between the atoms, as in an electride, count as an atom's unless the density has a maximum there."], "caution": "The crystal's structure or ground state is in some doubt; see the notes after the results.", "structure": {"cell": {"a": 2.669, "c": 50.88}, "sites": [["Cu", "3a", 0, 0, 0], ["Cu", "3b", 0, 0, 0.5], ["Cu", "6c", 0, 0, 0.1277], ["Cu", "6c", 0, 0, 0.2445], ["Ag", "6c", 0, 0, 0.3777]], "relaxed_in": "r²SCAN", "starting_structure": "a calculated one from the Open Quantum Materials Database"}, "values": {"mean_charges_e": {"Cu": 0.02, "Ag": -0.06}, "charges_of_unlike_sites_e": {"Cu1": 0.06, "Cu2": 0.0, "Cu3": 0.01, "Cu4": 0.03}, "mean_basin_volumes_Å3": {"Cu": 12.4, "Ag": 15.2}}, "ground_state": {"method": "r²SCAN", "program": "our DFT code", "energy_above_hull_meV_per_atom": 116, "magnetic_order": "none"}, "notes_on_the_results": {"notes": ["The remaining notes are on the crystal's structure and ground state.", "Another structure of this formula, one from OQMD in space group P4/nmm, lies 58 meV per atom below the crystal."]}, "run_times": {"this_property": ["Our DFT code, r²SCAN single point with Bader charges (8 atoms, 961 k-points): 82 s on 4 vCPUs (Intel Xeon)."]}}